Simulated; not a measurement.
{"material": "monolayer GaTe on Os(0001)", "family": "contacts to monolayer semiconductors", "design": {"channel": "GaTe", "contact": "Os", "face": null}, "system": "monolayer GaTe on Os(0001)", "channel": "GaTe", "contact": "Os", "contact_structure": "hcp", "contact_face": "(0001)", "method": "One unstrained sheet on a slab of the contact, relaxed in r²SCAN+rVV10 by our DFT code, with 0.1 eV of Gaussian smearing, from a structure that the learned potential PET-MAD had chosen and relaxed. The free sheet's HSE06 band edges, with spin–orbit shifts from r²SCAN in VASP, are placed by the electrostatic potential at the sheet's innermost atoms. The values are the cells' weighted mean.", "check_against_measurements": {"summary": "Against published spectra of 18 monolayers on clean conductors (such as those of Bruix et al.), hole barriers were 0.20 eV off (root mean square, and 0.64 at worst), and the change from one channel to another 0.13 eV off, while three monolayer transistors' electron barriers (Xing et al. and Liu et al.) were 0.16 to 0.63 eV under the calculated ones. The change from one contact to another is much less sure: in those spectra it was 0.23 eV off, no better than predicting no change (0.20), and in devices, mostly of thicker flakes that were calculated as one sheet, it was 0.34 eV off against 0.42, a gain that rests on one laboratory's series, with only 5 of 14 large calculated changes measured at half their size or more. One more measured contact gave no result, as its relaxation didn't settle. A later comparison, with one spectrum each of MoSSe, WSSe, PtTe₂, phosphorene, arsenene and PbI₂ (such as that of Sakano et al.), was worse: their hole barriers were 0.38 eV off (0.73 for phosphorene), and a change of channel 0.41 eV, against 0.73 for predicting none. Beyond those, only the dichalcogenides of Mo and W, PtSe₂, InSe and GaSe were compared. The other properties, the metallic compounds and most of the other contacts weren't.", "properties": {"electron barrier": {"bar": "missed, with an error of 0.23 eV in a change of contact in spectra, against 0.20 for predicting no change, though it met the bar in devices and, over all the spectra, for a change of channel", "least_change_taken_as_resolved": "0.45 eV"}, "hole barrier": {"bar": "missed, with an error of 0.23 eV in a change of contact in spectra, against 0.20 for predicting no change, though it met the bar in devices and, over all the spectra, for a change of channel", "least_change_taken_as_resolved": "0.45 eV"}}, "failed": {"a barrier's change between two contacts, against spectra": "an error in a change of 0.23 eV, against a bar of 0.40 and 0.20 for predicting no change, though it beat that against devices"}}, "limits": "This is an ideal, clean and static contact to an undoped sheet, unlike a metal that is evaporated straight onto one. The free sheet's edges are moved rigidly, which leaves out the contact's screening of the gap and the mixing of their states. Barriers read from transistors can be far lower. Only pure Fe, Co and Ni have spin, and no charge density wave is looked for, though a contact's free top layer can relax into one. The sheet can shift one thin slab's work function by up to about 0.3 eV.", "caution": "Some of these results are doubtful; see the notes after them.", "definitions": "The electron barrier is the sheet's conduction edge less the Fermi level, and the hole barrier the Fermi level less its valence edge. The spacing is between the two facing planes of atoms. The work of separation parts the two without letting either relax.", "free_sheet": {"structure": "GaSe type", "lattice_A": [4.064, 4.064], "ionisation_energy_eV": 5.626, "electron_affinity_eV": 3.504}, "values": {"electron_barrier_eV": 0.794, "hole_barrier_eV": 1.328, "work_function_of_slab_underside_eV": 5.497, "vacuum_level_change_on_adding_sheet_eV": -1.177, "rigid_work_of_separation_J_per_m2": 1.237, "spacing_between_outer_planes_A": 2.528}, "cells": [{"contact_thickness": "5 planes", "contact_strains": [-0.008, -0.008], "area_A2": 57.21, "weight": 0.5, "values": {"electron_barrier_eV": 0.798, "hole_barrier_eV": 1.325, "work_function_of_slab_underside_eV": 5.47, "vacuum_level_change_on_adding_sheet_eV": -1.15, "rigid_work_of_separation_J_per_m2": 1.234, "spacing_between_outer_planes_A": 2.527}, "largest_force_eV_per_A": 0.015, "structure_from_learned_potential": {"cell_A": [[8.128, 0.0, 0.0], [-4.064, 7.039, 0.0], [0.0, 0.0, 30.37]], "symbols": ["Ga", "Ga", "Te", "Te", "Ga", "Ga", "Te", "Te", "Ga", "Ga", "Te", "Te", "Ga", "Ga", "Te", "Te", "Os", "Os", "Os", "Os", "Os", "Os", "Os", "Os", "Os", "Os", "Os", "Os", "Os", "Os", "Os", "Os", "Os", "Os", "Os", "Os", "Os", "Os", "Os", "Os", "Os", "Os", "Os", "Os", "Os", "Os", "Os", "Os", "Os", "Os", "Os", "Os", "Os", "Os", "Os", "Os", "Os", "Os", "Os", "Os", "Os"], "positions_A": [[1.957, 5.101, 22.038], [1.997, 5.064, 19.608], [1.944, 7.489, 23.214], [1.836, 7.396, 18.299], [-0.114, 8.688, 22.012], [-0.121, 8.715, 19.576], [-0.108, 10.985, 23.37], [-0.121, 10.981, 18.042], [5.943, 5.101, 22.013], [5.904, 5.074, 19.575], [5.962, 7.481, 23.214], [6.076, 7.404, 18.267], [3.957, 8.64, 21.853], [3.956, 8.632, 19.385], [3.946, 10.957, 23.216], [3.963, 11.084, 18.289], [5.44, 0.011, 15.627], [4.068, 2.348, 15.569], [2.687, 0.011, 15.62], [2.719, 4.687, 15.581], [1.354, 2.343, 15.55], [0.003, 0.002, 15.551], [-0.001, 4.666, 15.626], [6.779, 2.343, 15.551], [5.419, 4.688, 15.565], [0.0, 6.257, 13.484], [2.709, 1.564, 13.484], [-2.709, 6.257, 13.484], [1.355, 3.91, 13.484], [0.0, 1.564, 13.484], [2.709, 6.257, 13.484], [-1.355, 3.91, 13.484], [5.418, 1.564, 13.484], [4.064, 3.91, 13.484], [5.418, 0.0, 11.29], [4.064, 2.346, 11.29], [2.709, 0.0, 11.29], [2.709, 4.692, 11.29], [1.355, 2.346, 11.29], [0.0, 0.0, 11.29], [0.0, 4.692, 11.29], [6.773, 2.346, 11.29], [5.418, 4.692, 11.29], [0.0, 6.257, 9.099], [2.709, 1.564, 9.099], [-2.709, 6.257, 9.099], [1.355, 3.91, 9.099], [0.0, 1.564, 9.099], [2.709, 6.257, 9.099], [-1.355, 3.91, 9.099], [5.418, 1.564, 9.099], [4.064, 3.91, 9.099], [5.418, 0.0, 7.0], [4.064, 2.346, 7.0], [2.709, 0.0, 7.0], [2.709, 4.692, 7.0], [1.355, 2.346, 7.0], [0.0, 0.0, 7.0], [0.0, 4.692, 7.0], [6.773, 2.346, 7.0], [5.418, 4.692, 7.0]]}, "structure_after_dft": {"cell_A": [[8.128, 0.0, 0.0], [-4.064, 7.039, 0.0], [0.0, 0.0, 30.37]], "symbols": ["Ga", "Ga", "Te", "Te", "Ga", "Ga", "Te", "Te", "Ga", "Ga", "Te", "Te", "Ga", "Ga", "Te", "Te", "Os", "Os", "Os", "Os", "Os", "Os", "Os", "Os", "Os", "Os", "Os", "Os", "Os", "Os", "Os", "Os", "Os", "Os", "Os", "Os", "Os", "Os", "Os", "Os", "Os", "Os", "Os", "Os", "Os", "Os", "Os", "Os", "Os", "Os", "Os", "Os", "Os", "Os", "Os", "Os", "Os", "Os", "Os", "Os", "Os"], "positions_A": [[1.671, 5.226, 21.987], [1.764, 5.16, 19.554], [1.629, 7.602, 23.184], [1.552, 7.492, 18.248], [-0.404, 8.792, 21.922], [-0.508, 8.755, 19.451], [-0.372, 11.101, 23.258], [-0.309, 11.077, 18.001], [5.675, 5.24, 21.913], [5.668, 5.37, 19.441], [5.675, 7.606, 23.158], [5.573, 7.686, 17.944], [3.644, 8.784, 21.898], [3.579, 8.818, 19.421], [3.655, 11.117, 23.185], [3.709, 11.232, 18.224], [5.427, 0.024, 15.611], [4.079, 2.363, 15.568], [2.714, -0.004, 15.573], [2.717, 4.688, 15.573], [1.355, 2.342, 15.572], [0.002, 0.0, 15.572], [-0.018, 4.673, 15.605], [6.76, 2.354, 15.554], [5.411, 4.671, 15.565], [0.0, 6.257, 13.492], [2.709, 1.564, 13.492], [-2.709, 6.257, 13.492], [1.355, 3.91, 13.492], [0.0, 1.564, 13.492], [2.709, 6.257, 13.492], [-1.355, 3.91, 13.492], [5.418, 1.564, 13.492], [4.064, 3.91, 13.492], [5.418, 0.0, 11.308], [4.064, 2.346, 11.308], [2.709, 0.0, 11.308], [2.709, 4.692, 11.308], [1.355, 2.346, 11.308], [0.0, 0.0, 11.308], [0.0, 4.692, 11.308], [6.773, 2.346, 11.308], [5.418, 4.692, 11.308], [0.0, 6.257, 9.114], [2.709, 1.564, 9.114], [-2.709, 6.257, 9.114], [1.355, 3.91, 9.114], [0.0, 1.564, 9.114], [2.709, 6.257, 9.114], [-1.355, 3.91, 9.114], [5.418, 1.564, 9.114], [4.064, 3.91, 9.114], [5.418, 0.0, 7.039], [4.064, 2.346, 7.039], [2.709, 0.0, 7.039], [2.709, 4.692, 7.039], [1.355, 2.346, 7.039], [0.0, 0.0, 7.039], [0.0, 4.692, 7.039], [6.773, 2.346, 7.039], [5.418, 4.692, 7.039]]}}, {"contact_thickness": "6 planes", "contact_strains": [-0.008, -0.008], "area_A2": 57.21, "weight": 0.5, "values": {"electron_barrier_eV": 0.791, "hole_barrier_eV": 1.332, "work_function_of_slab_underside_eV": 5.524, "vacuum_level_change_on_adding_sheet_eV": -1.203, "rigid_work_of_separation_J_per_m2": 1.24, "spacing_between_outer_planes_A": 2.528}, "largest_force_eV_per_A": 0.03, "structure_from_learned_potential": {"cell_A": [[8.128, 0.0, 0.0], [-4.064, 7.039, 0.0], [0.0, 0.0, 32.555]], "symbols": ["Ga", "Ga", "Te", "Te", "Ga", "Ga", "Te", "Te", "Ga", "Ga", "Te", "Te", "Ga", "Ga", "Te", "Te", "Os", "Os", "Os", "Os", "Os", "Os", "Os", "Os", "Os", "Os", "Os", "Os", "Os", "Os", "Os", "Os", "Os", "Os", "Os", "Os", "Os", "Os", "Os", "Os", "Os", "Os", "Os", "Os", "Os", "Os", "Os", "Os", "Os", "Os", "Os", "Os", "Os", "Os", "Os", "Os", "Os", "Os", "Os", "Os", "Os", "Os", "Os", "Os", "Os", "Os", "Os", "Os", "Os", "Os"], "positions_A": [[2.656, 6.198, 24.034], [2.651, 6.177, 21.565], [2.65, 8.517, 25.383], [2.66, 8.622, 20.439], [0.574, 9.683, 24.177], [0.556, 9.653, 21.739], [0.598, 12.066, 25.379], [0.715, 12.002, 20.456], [6.717, 6.244, 24.201], [6.711, 6.268, 21.769], [6.719, 8.54, 25.555], [6.718, 8.519, 20.219], [4.731, 9.683, 24.192], [4.755, 9.644, 21.756], [4.71, 12.069, 25.38], [4.591, 11.993, 20.472], [5.422, -0.002, 17.726], [4.063, 2.344, 17.739], [2.711, 0.004, 17.753], [2.71, 4.696, 17.726], [1.36, 2.345, 17.746], [-0.001, -0.002, 17.724], [0.021, 4.702, 17.804], [6.772, 2.321, 17.796], [5.396, 4.702, 17.8], [0.0, 6.257, 15.658], [2.709, 1.564, 15.658], [-2.709, 6.257, 15.658], [1.355, 3.91, 15.658], [0.0, 1.564, 15.658], [2.709, 6.257, 15.658], [-1.355, 3.91, 15.658], [5.418, 1.564, 15.658], [4.064, 3.91, 15.658], [5.418, 0.0, 13.462], [4.064, 2.346, 13.462], [2.709, 0.0, 13.462], [2.709, 4.692, 13.462], [1.355, 2.346, 13.462], [0.0, 0.0, 13.462], [0.0, 4.692, 13.462], [6.773, 2.346, 13.462], [5.418, 4.692, 13.462], [0.0, 6.257, 11.293], [2.709, 1.564, 11.293], [-2.709, 6.257, 11.293], [1.355, 3.91, 11.293], [0.0, 1.564, 11.293], [2.709, 6.257, 11.293], [-1.355, 3.91, 11.293], [5.418, 1.564, 11.293], [4.064, 3.91, 11.293], [5.418, 0.0, 9.098], [4.064, 2.346, 9.098], [2.709, 0.0, 9.098], [2.709, 4.692, 9.098], [1.355, 2.346, 9.098], [0.0, 0.0, 9.098], [0.0, 4.692, 9.098], [6.773, 2.346, 9.098], [5.418, 4.692, 9.098], [0.0, 6.257, 7.0], [2.709, 1.564, 7.0], [-2.709, 6.257, 7.0], [1.355, 3.91, 7.0], [0.0, 1.564, 7.0], [2.709, 6.257, 7.0], [-1.355, 3.91, 7.0], [5.418, 1.564, 7.0], [4.064, 3.91, 7.0]]}, "structure_after_dft": {"cell_A": [[8.128, 0.0, 0.0], [-4.064, 7.039, 0.0], [0.0, 0.0, 32.555]], "symbols": ["Ga", "Ga", "Te", "Te", "Ga", "Ga", "Te", "Te", "Ga", "Ga", "Te", "Te", "Ga", "Ga", "Te", "Te", "Os", "Os", "Os", "Os", "Os", "Os", "Os", "Os", "Os", "Os", "Os", "Os", "Os", "Os", "Os", "Os", "Os", "Os", "Os", "Os", "Os", "Os", "Os", "Os", "Os", "Os", "Os", "Os", "Os", "Os", "Os", "Os", "Os", "Os", "Os", "Os", "Os", "Os", "Os", "Os", "Os", "Os", "Os", "Os", "Os", "Os", "Os", "Os", "Os", "Os", "Os", "Os", "Os", "Os"], "positions_A": [[2.507, 5.799, 24.083], [2.479, 5.749, 21.606], [2.496, 8.151, 25.33], [2.56, 8.031, 20.118], [0.452, 9.328, 24.062], [0.579, 9.258, 21.587], [0.462, 11.666, 25.364], [0.53, 11.654, 20.328], [6.555, 5.849, 24.153], [6.491, 5.94, 21.715], [6.577, 8.186, 25.416], [6.591, 8.229, 20.193], [4.556, 9.326, 24.109], [4.496, 9.261, 21.641], [4.534, 11.682, 25.361], [4.396, 11.676, 20.435], [5.416, 0.002, 17.736], [4.046, 2.35, 17.717], [2.713, 0.01, 17.739], [2.711, 4.676, 17.726], [1.376, 2.352, 17.732], [-0.005, 0.004, 17.735], [0.019, 4.69, 17.783], [6.769, 2.352, 17.737], [5.4, 4.686, 17.758], [0.0, 6.257, 15.653], [2.709, 1.564, 15.653], [-2.709, 6.257, 15.653], [1.355, 3.91, 15.653], [0.0, 1.564, 15.653], [2.709, 6.257, 15.653], [-1.355, 3.91, 15.653], [5.418, 1.564, 15.653], [4.064, 3.91, 15.653], [5.418, 0.0, 13.503], [4.064, 2.346, 13.503], [2.709, 0.0, 13.503], [2.709, 4.692, 13.503], [1.355, 2.346, 13.503], [0.0, 0.0, 13.503], [0.0, 4.692, 13.503], [6.773, 2.346, 13.503], [5.418, 4.692, 13.503], [0.0, 6.257, 11.286], [2.709, 1.564, 11.286], [-2.709, 6.257, 11.286], [1.355, 3.91, 11.286], [0.0, 1.564, 11.286], [2.709, 6.257, 11.286], [-1.355, 3.91, 11.286], [5.418, 1.564, 11.286], [4.064, 3.91, 11.286], [5.418, 0.0, 9.135], [4.064, 2.346, 9.135], [2.709, 0.0, 9.135], [2.709, 4.692, 9.135], [1.355, 2.346, 9.135], [0.0, 0.0, 9.135], [0.0, 4.692, 9.135], [6.773, 2.346, 9.135], [5.418, 4.692, 9.135], [0.0, 6.257, 7.053], [2.709, 1.564, 7.053], [-2.709, 6.257, 7.053], [1.355, 3.91, 7.053], [0.0, 1.564, 7.053], [2.709, 6.257, 7.053], [-1.355, 3.91, 7.053], [5.418, 1.564, 7.053], [4.064, 3.91, 7.053]]}}], "notes_on_the_results": {"notes": ["the sheet is chemically bound, by over 1 J/m², so mixed states may lie in its gap, and the barriers only say where the free sheet's edges would lie"]}, "run_times": ["starting structure from the learned potential PET-MAD, 2 runs (61 to 70 atoms): 50 to 51 s each on 16 vCPUs (AMD EPYC).", "r²SCAN+rVV10 relaxation in our DFT code, 2 runs (61 to 70 atoms): 1,222 to 1,783 s each on 16 vCPUs (AMD EPYC).", "r²SCAN+rVV10 single point in our DFT code (61 atoms): 407 s on 16 vCPUs (Intel Xeon).", "r²SCAN+rVV10 single points on the whole and its two parts in our DFT code, 2 runs (61 to 70 atoms): 186 to 315 s each on 16 vCPUs (AMD EPYC, Intel Xeon).", "r²SCAN+rVV10 single point in our DFT code (70 atoms): 228 s on 60 vCPUs (AMD EPYC)."]}